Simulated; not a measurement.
{"formula": "Na3TmBi2Se6", "space_group": "C2/m", "property": "refractive index and optical absorption", "method": {"name": "r²SCAN+rVV10 by independent particles, moved to HSE06's gap, without excitons, local fields, phonons or spin–orbit coupling", "program": "our DFT code", "known_error": "We have no test with 4f electrons held in the core, and in our tests on 54 other crystals with direct gaps over 1.2 eV, it missed the refractive index measured below the gap by 3% on average."}, "notes": ["If p, d or f levels of Bi form a band edge, spin–orbit coupling mixes them, which can brighten a weak or forbidden transition, though not one that parity forbids. The 4f electrons of Tm are held in the core, so every transition from or to them is missing, and the real crystal can absorb light below these onsets.", "The onsets share the error of HSE06's gap. In our tests on 56 compounds of Tl, Pb or Bi, HSE06 without spin–orbit coupling missed the measured gap by 0.5 eV on average, and was usually too wide.", "Coordinates of k are in the reciprocal axes of the conventional cell.", "The remaining notes are on the crystal's structure and ground state.", "Tm is calculated as trivalent, with its 4f electrons held in the core, so their moment and levels are left out. Its PAW file is pslibrary's, regenerated with an added f projector that was set by agreement with VASP.", "Tm's empty 4f level may really lie below the conduction band, and narrow the gap.", "Without spin–orbit coupling, the gap in r²SCAN+rVV10 of a compound of Pb, Bi or Po can be far wider than the real one, as it is in PbTe and Bi₂Te₃.", "With spin–orbit coupling a gap in r²SCAN+rVV10 is usually too narrow, so it needn't be nearer the real one than the gap without.", "The ground state's values with spin–orbit coupling are our DFT code's without it, plus the changes that VASP finds in r²SCAN, since our DFT code can't add it with our PAW files that hold 4f electrons in the core."], "caution": "Some of these results are doubtful; see the notes after them.", "structure": {"cell": {"a": 7.183, "b": 12.445, "c": 7.314, "beta": 109.13}, "sites": [["Na", "2a", 0, 0, 0], ["Na", "4g", 0, 0.3272, 0], ["Tm", "2d", 0, 0.5, 0.5], ["Bi", "4h", 0, 0.1658, 0.5], ["Se", "4i", 0.2566, 0, 0.738], ["Se", "8j", 0.2403, 0.3385, 0.7367]], "relaxed_in": "r²SCAN+rVV10", "starting_structure": "a calculated one from the Alexandria database"}, "values": {"refractive_index_at_long_wavelengths": 2.86, "electronic_permittivity": 8.2, "refractive_index_at_589_nm": 3.23, "refractive_index_at_589_nm_by_polarisation": {"perpendicular to the ab plane": 2.97, "along a": 3.36, "along b": 3.36}, "birefringence_at_long_wavelengths": 0.247, "birefringence_at_589_nm": 0.391, "abbe_number": null, "onset_of_direct_absorption_at_1_per_μm_eV": 2.88, "onset_above_band_gap_eV": 0.54, "onset_of_direct_absorption_at_10_per_μm_eV": 2.95, "direct_absorption_at_589_nm_per_μm": 0, "efficiency_of_an_ideal_solar_cell_0.5_μm_thick_by_direct_absorption_percent": 5.7}, "ground_state": {"method": "r²SCAN+rVV10", "program": "our DFT code", "energy_above_hull_meV_per_atom": 4, "magnetic_order_without_4f_moments": "none"}, "notes_on_the_results": {"notes": ["Every transition is moved up by 0.28 eV, which makes the least direct gap 2.62 eV, as in HSE06. The band gap in HSE06 is 2.34 eV, and without phonons nothing is absorbed between the two.", "The transition across r²SCAN+rVV10's least direct gap, at a point near k = (0.06, 0, 0.26), is weak: its Kane energy 2|p|²/m is 0.18 eV, as a mean over polarisations. The first transition at that point whose mean Kane energy is 1 eV or more lies 0.77 eV higher.", "The polarisations' onsets lie close together: their spread, from where one reaches 1 per μm to where all do, is 0.02 eV.", "Up to 10 eV, the mean ε₂, smoothed by 0.1 eV, has peaks of 19 at 4.1 eV and 6.0 at 6.9 eV.", "The mean index rises by 0.4016 from 656 to 486 nm, for an Abbe number of 5.6, which doesn't count, since the crystal absorbs at or near those wavelengths.", "Sunlight (AM1.5G) offers 8.3 mA/cm² above the band gap of 2.34 eV, of which a film 500 nm thick on a mirror, with no reflection at its front, absorbs 3.1 by direct transitions. With only the radiative loss of a perfect absorber with that gap, a film's efficiency would be 5.7%.", "Spin–orbit coupling, which is left out, narrows the least direct gap by an estimated 0.54 eV, and may move the onsets by as much. The absorption at 589 nm could then be much stronger. A solar cell's efficiency could be far from this one.", "The remaining notes are on the crystal's structure and ground state.", "The ground state's band edges weren't searched for again with spin–orbit coupling, so its gap with that may be too wide."]}, "run_times": {"this_property": ["Our DFT code, HSE06 single point with band energies (12 atoms, 36 k-points, bands at 6 k-points): 2.5 min on 16 vCPUs (Intel Xeon).", "Our DFT code, r²SCAN+rVV10 single point with independent-particle optics (12 atoms, 4×4×4 k-mesh, 144 bands, k·p interpolation between the k-points): 2.1 min on 4 vCPUs (Intel Xeon).", "Our DFT code, r²SCAN+rVV10 single point with independent-particle optics (12 atoms, 4×4×4 k-mesh, 1 k-point for the optics, 27 empty bands): 59 s on 4 vCPUs (Intel Xeon).", "Together these used 52 vCPU-minutes."]}}